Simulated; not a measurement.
{"formula": "SrAu2Sn", "space_group": "P6_3/mmc", "property": "Mössbauer parameters", "of": {"nucleus": "119Sn"}, "method": {"name": "r²SCAN", "program": "dft", "known_error": "In our tests its isomer shifts missed 27 measured ones by 0.12 mm/s on average, and its splittings were typically a quarter off, and too large for tin(II)."}, "notes": ["The parameters are for atoms at rest. Velocities are for the γ ray of 23.87 keV. The splitting has the sign of eQVzz, for the excited level's tabulated quadrupole moment Q of −132 mb (Stone, IAEA, INDC(NDS)-0833, 2021).", "The isomer shift is against CaSnO₃ or SnO₂, from the density at the nucleus by a straight line that is fitted to the measured shifts of 27 sites. How well it ranks similar crystals hasn't been tested.", "Spin–orbit coupling is left out, which can move the gradients at and beside Au and Sn. In our tests it moved some heavy elements' by next to nothing, and Bi's in Bi₂Se₃ by over half."], "structure": {"cell": {"a": 4.721, "c": 10.452}, "sites": [["Sr", "2c", "1/3", "2/3", 0.25], ["Au", "4f", "1/3", "2/3", 0.5777], ["Sn", "2a", 0, 0, 0]], "relaxed_in": "r²SCAN", "starting_structure": "a calculated one from the Alexandria database"}, "values": {"sites": {"Sn": {"isomer_shift_mm_per_s": 1.93, "quadrupole_splitting_mm_per_s": 0.29, "Vzz_1e21_V_per_m2": -3.45, "asymmetry": 0, "Vzz_axis": "along c"}}}, "ground_state": {"method": "r²SCAN", "program": "dft", "energy_above_hull_meV_per_atom": 59, "magnetic_order": "none"}, "notes_on_the_results": {"notes": ["At Sn, a coarser mesh of k-points changes the quadrupole splitting by 0.04 mm/s.", "By Löwdin's projections, Sn's valence shell holds 1.49 s and 3.06 p electrons, of which the p orbital along the axis of Vzz holds 1.07 electrons, and the two across it 0.99 each on average. These counts move charge from anions to cations, so they compare only between sites with like neighbours, and to about 0.03 electron. In our tests an imbalance of under 0.2 electron followed the gradient poorly. In a few test crystals an s electron was worth about +3.6 mm/s of shift, and a p electron −0.4.", "The remaining notes are on the crystal's structure and ground state.", "Another structure of this formula, one from Alexandria in space group Pnma, lies 29 meV per atom below the crystal."]}, "run_times": {"this_property": ["r²SCAN single point with electric field gradients (8 atoms, 2,312 k-points): 13 s on 16 vCPUs (Intel Xeon).", "r²SCAN single point with electric field gradients (8 atoms, 1,176 k-points): 30 s on 4 vCPUs (Intel Xeon).", "r²SCAN single point (8 atoms, 605 k-points): 26 s on 4 vCPUs (Intel Xeon).", "Together these used 7.2 vCPU-minutes."]}}